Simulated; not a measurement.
{"formula": "Pt6AuSn", "space_group": "P4/mmm", "property": "orbital make-up of the electronic states", "method": {"name": "r²SCAN, with Löwdin's projections of the states", "program": "our DFT code", "known_error": "In our tests on 61 crystals, our DFT code and VASP agreed within 0.05 eV on a centre and 1 point on a share nine times in ten, but another choice of orbitals often changes a share by 10 to 60% of itself, and typically moves a centre by 0.1 eV, or by 0.3 for an early metal's d and 0.7 for a metal's p."}, "notes": ["Our DFT code projects the states on free atoms' orbitals, made orthogonal by Löwdin's method, and our own script averages over energy, so counts and shares are approximate.", "A shell's centre is the mean energy of the middle 80% of its filled states, over all its element's atoms, and its marks are the means around their 10% and 90% points. Its count includes its share of the bonds, so a formally empty shell has one too.", "Energies are from the Fermi level, and states are counted down to −12 eV, or −17 for Sn 5s and Sn 5p. A shell may have gaps between its marks, so its centre is a mean and needn't be a level. Weight in a distant band can pull a mark far out, and the centre too.", "Densities of states are of both spins, and are converged to about 5%, except beside narrow peaks and in dips. Those at the Fermi level are averaged over about 0.1 eV, so beside a steep edge they take in its tail.", "The rest of the states lies in shells that aren't named, such as most elements' outer s, or in no orbital, as between the atoms. Most metals' empty p shells aren't projected on, so their neighbours' counts and shares take in part of that weight.", "These states are calculated without spin–orbit coupling, which would split Au 5d, Pt 5d and Sn 5p."], "structure": {"cell": {"a": 4.002, "c": 8.007}, "sites": [["Pt", "1a", 0, 0, 0], ["Pt", "1b", 0, 0, 0.5], ["Pt", "4i", 0, 0.5, 0.2524], ["Au", "1c", 0.5, 0.5, 0], ["Sn", "1d", 0.5, 0.5, 0.5]], "relaxed_in": "r²SCAN", "starting_structure": "a calculated one from the Alexandria database"}, "values": {"filled_shells": {"Pt 5d": {"electrons_per_atom": 9.0, "centre_eV": -3.16, "lower_mark_eV": -5.8, "upper_mark_eV": -0.8}, "Au 5d": {"electrons_per_atom": 9.6, "centre_eV": -4.29, "lower_mark_eV": -6.2, "upper_mark_eV": -1.3}, "Sn 5s": {"electrons_per_atom": 1.4, "centre_eV": -8.68, "lower_mark_eV": -10.8, "upper_mark_eV": -1.8}, "Sn 5p": {"electrons_per_atom": 2.5, "centre_eV": -5.3, "lower_mark_eV": -7.7, "upper_mark_eV": -2.1}}, "states_at_the_fermi_level_per_eV_per_atom": 1.02, "mean_states_per_eV_per_atom_in_ranges_from_the_fermi_level": {"−1.5 to 0 eV": 1.17, "−0.3 to 0 eV": 1.08, "0 to 0.3 eV": 0.77, "0 to 1.5 eV": 0.33}, "shares_at_the_fermi_level_percent": {"Pt 5d": 80, "Au 5d": 5, "Sn 5s": 3, "Sn 5p": 1, "the rest": 11}, "states_at_the_fermi_level_per_eV_per_atom_of_its_element": {"Pt 5d": 1.08, "Au 5d": 0.4, "Sn 5s": 0.26, "Sn 5p": 0.12}}, "ground_state": {"method": "r²SCAN", "program": "our DFT code", "energy_above_hull_meV_per_atom": 50, "magnetic_order": "none"}, "notes_on_the_results": {"notes": ["Within 1.5 eV of the Fermi level the density of states, per eV and atom and averaged over about 0.1 eV, is highest (1.50) at −1.20 eV. Within 1.5 eV of the Fermi level it is lowest (0.13) at +1.05 eV."]}, "run_times": {"this_property": ["Our DFT code, r²SCAN single point with density of states (8 atoms, 405 k-points, 2,048-point k-mesh for the density of states): 46 s on 4 vCPUs (AMD EPYC)."]}}